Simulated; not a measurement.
{"formula": "NaCrSnS4", "space_group": "Pm", "property": "magnetocrystalline anisotropy and orbital moments", "method": {"name": "r²SCAN with spin–orbit coupling, in the projected form, by second variation", "program": "dft", "known_error": "On insulators with first-row d³ or high-spin d⁵ ions in our tests, it missed the measured anisotropy by up to 0.35 meV per magnetic atom. On eight of those in the DFT code, second variation missed by up to 0.13 meV, which was half of that crystal's measured value, and gave the wrong sign for one with a tiny anisotropy. r²SCAN has no unique form for spins that can tilt. On 60 random magnets with small cells, in the DFT code but with older PAW data and coarser k-meshes, the spin–orbit part in its multicollinear form, which we trust less, differed from the projected form's by a median of 21%, and had the other sign for 6. In the projected form, second variation came within 10% of self-consistent runs for 56 of the 58 of those that had both."}, "notes": ["The anisotropy is for 0 K, and includes the dipolar energy. We haven't tested the orbital moments against measurements.", "An element's sites are numbered as they come in the structure.", "The remaining notes are on the crystal's structure and ground state.", "r²SCAN can choose the wrong magnetic order, or give one to a crystal that really has none."], "caution": "Some of these results are doubtful; see the notes after them.", "structure": {"cell": {"a": 6.212, "b": 3.627, "c": 7.22, "beta": 107.78}, "sites": [["Na", "1a", 0, 0, 0], ["Cr", "1a", 0.1444, 0, 0.5112], ["Sn", "1b", 0.6436, 0.5, 0.4997], ["S", "1a", 0.5402, 0, 0.7077], ["S", "1a", 0.7563, 0, 0.2985], ["S", "1b", 0.0587, 0.5, 0.7053], ["S", "1b", 0.224, 0.5, 0.3127]], "relaxed_in": "r²SCAN", "starting_structure": "a calculated one, made by putting other elements into a structure from the Materials Project or the Crystallography Open Database and relaxing it with the learned potential PET-OMat"}, "values": {"anisotropy_constant_MJ_per_m3": 0.0029, "anisotropy_energy_meV_per_magnetic_atom": 0.0028, "easy_axis": "[1 0 −0.30]", "hard_axis": "[0.68 0 1]", "direction_is_clear_of_the_known_error": false, "orbital_moments_μB": {"spins along [1 0 −0.30]": {"Cr": -0.018}, "spins along b": {"Cr": -0.017}}}, "ground_state": {"method": "r²SCAN", "program": "dft", "energy_above_hull_meV_per_atom": 7, "magnetic_order": "antiferromagnetic"}, "notes_on_the_results": {"notes": ["In the calculated order, spins are parallel out to 3.63 Å, and opposed in all of the Cr–Cr pairs at 6.21 Å and in all at 7.19 Å. The real crystal's pattern can be another.", "Spin–orbit coupling is added to the collinear state by second variation. In r²SCAN the spin moments within atomic spheres are Cr ±2.76, S1 ±0.03, S2 ±0.04, S3 ±0.06, S4 ±0.06 μB. Without spin–orbit coupling, and on a rough k-mesh, the gap is about 1.5 eV.", "The easiest direction comes out as [1 0 −0.30]. Spins along b cost 0.0028 meV per magnetic atom more, and along [0.68 0 1], the hardest, 0.0236. The barrier between the first two is K = 0.0029 MJ/m³. K is less than semilocal functionals usually miss by in an insulator, so which direction is easier isn't settled.", "In meV per magnetic atom, the energy along b less that along [1 0 −0.30] is made of +0.041 from spin–orbit coupling in second variation and −0.038 from the dipolar fields between the atoms (without a sample's shape). Half the change in each element's spin–orbit energy is Na +0.000, Cr +0.039, Sn −0.003, S +0.005. That splits what two elements cause together equally between them, and would add up to the first part if second order were exact.", "Orbital moments are means over a site's atoms, projected on orthogonalised (Löwdin) atomic orbitals, in second variation, and positive where parallel to the atom's spin.", "The dipolar part is summed over the spin density of the run without spin–orbit coupling. It leaves out each atom's field on itself, taking an atom to be all the points that lie nearest to it. With touching spheres as the atoms, it would be −0.037 meV per magnetic atom, in place of −0.038.", "In its projected form, r²SCAN sees the spin density only along the direction that is being tested, so a tilt of the spins away from that direction has no exchange field.", "The finest k-mesh has 320 points, with a smearing of 0.05 eV. The directions are compared by their free energies at that smearing. The PAW data and the cutoff, of 528 eV, are the defaults of the DFT code.", "The remaining notes are on the crystal's structure and ground state.", "The crystal lies 7 meV per atom above another structure of this formula, one from our own calculations in space group P2/m.", "Without a U, the gap in r²SCAN of a compound with moments on an open d shell can be several times too narrow."]}, "run_times": {"this_property": ["r²SCAN single point (14 atoms, 40 k-points, spin-polarised): 26 s on 4 vCPUs (Intel Xeon).", "NumPy and SciPy, dipolar sum over the spin density: 12 s on 4 vCPUs (Intel Xeon).", "r²SCAN single point with force-theorem magnetic anisotropy, continued from the converged state, 2 runs (14 atoms, 40 k-points, spin-polarised): 56 s and 3.5 min (320-point k-mesh for the non-self-consistent bands) on 4 vCPUs (Intel Xeon).", "Together these used 20 vCPU-minutes."]}}